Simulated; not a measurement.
{"formula": "Nd2CuGe2O8", "space_group": "Cm", "property": "relaxed structure and formation energy", "method": {"name": "r²SCAN", "program": "our DFT code", "known_error": "On compounds of trivalent lanthanides with 4f in the core in our tests, it missed measured volumes by 1.5% and five formation enthalpies by 0.1 eV per atom on average. Its competing phases and elements may have used any of our builds. Put on one zero, their energies agreed within 0.13 meV per atom in nine of ten, but about one magnetic run in fifty ended in another state."}, "notes": ["The hull is built from a list of measured and predicted phases of these elements, in the same method. Most of those were relaxed by a learned potential and then loosely by DFT, which in a few left the potential's cell as it was.", "A label such as Nd1 counts that element's sites, in the structure's order.", "The formation energy is relative to double hcp Nd, fcc Cu, diamond Ge and O₂ molecules.", "Our list of phases has no other structure of this formula, so none was compared.", "Nd is calculated as trivalent, with its 4f electrons held in the core, so their moment and levels are left out. Its PAW file is pslibrary's, regenerated with an added f projector that was set by agreement with VASP.", "Holding 4f in the core leaves false steps in formation energy from one lanthanide to the next. In our tests against measurement, and relative to La₂O₃, the sesquioxides in plain r²SCAN are bound too weakly by 0.4 eV for each Pr, 0.25 for Nd and 0.1 for Sm, and too strongly by up to 0.1 for Tb to Er and 0.2 for Tm. Gd's and Lu's, with 4f in the valence, are 0.15 and 0.2 too weak on that scale. The steps are smaller in alloys. The energy above the hull mostly cancels these steps. A frozen 4f shell overstates the lanthanides' contraction. In our r²SCAN tests against measured cells, insulators' volumes were typically 2% too large with Pr or Nd and 1 to 2% too small with Dy to Tm, against 0.5% too large with Y, La or Lu.", "r²SCAN can choose the wrong magnetic order, or give one to a crystal that really has none."], "caution": "Some of these results are doubtful; see the notes after them.", "structure": {"cell": {"a": 9.815, "b": 15.352, "c": 5.165, "beta": 120.6}, "sites": [["Nd", "4b", 0, 0.1204, 0], ["Nd", "4b", 0.0012, 0.3789, 0.4814], ["Cu", "4b", 0.2084, 0.2932, 0.1807], ["Ge", "2a", 0.2444, 0, 0.7808], ["Ge", "2a", 0.7373, 0, 0.1812], ["Ge", "4b", 0.2586, 0.2106, 0.7304], ["O", "2a", 0.0764, 0, 0.818], ["O", "2a", 0.4082, 0, 0.1457], ["O", "2a", 0.5792, 0, 0.8047], ["O", "2a", 0.9089, 0, 0.1524], ["O", "4b", 0.0963, 0.241, 0.3703], ["O", "4b", 0.2301, 0.4064, 0.3763], ["O", "4b", 0.2431, 0.0924, 0.5689], ["O", "4b", 0.2471, 0.1731, 0.0477], ["O", "4b", 0.253, 0.3257, 0.8816], ["O", "4b", 0.4384, 0.2319, 0.7444]], "relaxed_in": "r²SCAN", "before_relaxation": {"source": "a calculated one from the Materials Project", "space_group": "Cm", "cell": {"a": 9.924, "b": 15.441, "c": 5.211, "beta": 120.69}, "sites": [["Nd", "4b", 0, 0.1208, 0], ["Nd", "4b", 0.0026, 0.3788, 0.4914], ["Cu", "4b", 0.213, 0.2931, 0.1928], ["Ge", "2a", 0.2469, 0, 0.7903], ["Ge", "2a", 0.7421, 0, 0.1898], ["Ge", "4b", 0.2588, 0.2104, 0.7344], ["O", "2a", 0.0778, 0, 0.8241], ["O", "2a", 0.4109, 0, 0.1576], ["O", "2a", 0.5813, 0, 0.8132], ["O", "2a", 0.9117, 0, 0.1537], ["O", "4b", 0.0946, 0.241, 0.3737], ["O", "4b", 0.2365, 0.4067, 0.3912], ["O", "4b", 0.246, 0.0921, 0.5745], ["O", "4b", 0.2482, 0.1724, 0.054], ["O", "4b", 0.2539, 0.3264, 0.8883], ["O", "4b", 0.4369, 0.2333, 0.7427]]}}, "values": {"formation_energy_eV_per_atom": -2.471, "energy_above_hull_meV_per_atom": 0, "band_gap_eV": 1.7, "gap_is_direct": false, "least_direct_gap_eV": 1.81, "density_g_per_cm3": 6.2, "volume_Å3_per_atom": 12.88, "magnetic_order_without_4f_moments": "antiferromagnetic", "kind_of_order_is_decided_in_this_method": true, "net_moment_without_4f_moments_μB_per_formula_unit": 0.0, "dimensions_of_bonding": 3, "is_polar": true, "nearest_neighbours_Å": {"Ge–O": 1.75, "Cu–O": 1.87, "Nd–O": 2.33}, "neighbours": {"Nd1 and Nd2": "8 O at 2.33 to 2.98 Å", "Cu": "5 O (4 at 1.87 to 2.07 and 1 at 2.48 Å) [1 more O at 2.79 Å]", "Ge1 and Ge2": "4 O at 1.75 to 1.79 Å [GeO₄ tetrahedron, angles 104 to 112°]", "Ge3": "5 O at 1.76 to 1.97 Å [GeO₅ trigonal bipyramid]", "O1, O2, O3 and O4": "1 Ge at 1.75 to 1.77 Å and 2 Nd at 2.35 to 2.38 Å", "O5, O8 and O9": "1 Ge at 1.79 to 1.94 Å, 1 Cu at 1.87 to 2.07 Å (Ge–O–Cu 97 to 101°) and 2 Nd at 2.33 to 2.50 Å", "O6": "1 Ge at 1.78 Å, 1 Cu at 1.97 Å (Ge–O–Cu 117°) and 2 Nd at 2.60 and 2.98 Å", "O7": "2 Ge at 1.79 and 1.97 Å (120° apart) and 2 Nd at 2.72 and 2.82 Å", "O10": "1 Ge at 1.76 Å, 2 Nd at 2.44 and 2.54 Å and 1 Cu at 2.48 Å"}, "shortest_distances_of_other_pairs_Å": {"Cu–Ge": 2.9, "Nd–Cu": 3.19, "Ge–Ge": 3.25, "Nd–Ge": 3.31, "Nd–Nd": 3.7}, "lowest_mixture_of_other_formulas": [{"formula": "Nd2Ge2O7", "space_group": "P1", "share_of_atoms": 0.846, "formation_energy_eV_per_atom": -2.77, "structure_is_by_analogy": true}, {"formula": "CuO", "space_group": "C2/c", "share_of_atoms": 0.154, "formation_energy_eV_per_atom": -0.771, "structure_is_from": "the Materials Project"}], "energy_above_that_mixture_meV_per_atom": -9}, "measured": ["The measured Néel temperature is 1.9 K, by magnetic susceptibility, on a polycrystal (Cho et al., arXiv:1712.00183, 2017). The calculation holds the 4f electrons of Nd in the core, and so leaves out their moments."], "notes_on_the_results": {"notes": ["DFT reaches this structure both by itself and after a learned potential has taken the relaxation's first steps. No distortion of lower symmetry was looked for, except any that an order of spins or orbitals brings, so the crystal may be unstable against one.", "Through its 8 O, Nd1 shares a face with 1 Cu, edges with 3 Nd and 2 Ge, and corners with 2 Nd, 2 Cu and 5 Ge. Through its 8 O, Nd2 shares edges with 3 Nd, 2 Cu and 2 Ge, and corners with 2 Nd, 1 Cu and 5 Ge. Through its 5 O, Cu shares a face with 1 Nd, edges with 2 Nd and 1 Ge, and corners with 3 Nd and 3 Ge. Through its 4 O, Ge1 shares corners with 8 Nd and 2 Ge (Ge–O–Ge 120°). Through its 4 O, Ge2 shares corners with 8 Nd and 2 Cu. Through its 5 O, Ge3 shares edges with 4 Nd and 1 Cu, and corners with 2 Nd, 2 Cu and 1 Ge (Ge–O–Ge 120°).", "The relaxed crystal is itself among the listed phases, one from the Materials Project, and the Materials Project or the COD lists a sample in its space group.", "The band gap is indirect, from the zone-boundary point k = (0.5, 0.5, 0) to the zone-boundary point k = (0.5, 0.5, −0.5). The least direct gap lies at the zone-boundary point k = (0, 0, 0.5). Here k is in the reciprocal axes of the conventional cell.", "Without a U, the gap in r²SCAN of a compound with moments on an open d shell can be several times too narrow."]}, "run_times": {"relaxation_and_ground_state": ["The learned potential PET-OMat, first guess at the structure, which DFT may not use (26 atoms): 8 s on 4 vCPUs (AMD EPYC).", "Our DFT code, r²SCAN single point, 21 runs (spin-polarised): from 14 s (26 atoms, 40 k-points, light settings) to 82 s (52 atoms, 24 k-points, light settings) on 16 vCPUs (AMD EPYC), summing to 13 min.", "Our DFT code, r²SCAN single point (26 atoms, 45 k-points, light settings): 22 s on 4 vCPUs (AMD EPYC).", "Our DFT code, r²SCAN relaxation, 2 runs (26 atoms, spin-polarised): 27 s (24 k-points, 6 steps) and 46 s (45 k-points, 7 steps) on 16 vCPUs (AMD EPYC).", "Our DFT code, r²SCAN single point with band energies, 2 runs (26 atoms, 112 k-points, spin-polarised): 91 s (bands at 114 k-points) and 95 s (bands at 80 k-points) on 16 vCPUs (AMD EPYC).", "Together these used 4.6 vCPU-hours."]}}